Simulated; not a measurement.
{"formula": "CsHo2Ag3Te5", "space_group": "Cmcm", "property": "refractive index and optical absorption", "method": {"name": "r²SCAN+rVV10 by independent particles, moved to HSE06's gap, without excitons, local fields, phonons or spin–orbit coupling", "program": "our DFT code", "known_error": "We have no test with 4f electrons held in the core, and in our tests on 54 other crystals with direct gaps over 1.2 eV, it missed the refractive index measured below the gap by 3% on average."}, "notes": ["If p, d or f levels of Te form a band edge, spin–orbit coupling mixes them, which can brighten a weak or forbidden transition, though not one that parity forbids. The 4f electrons of Ho are held in the core, so every transition from or to them is missing, and the real crystal can absorb light below these onsets.", "The onsets share the error of HSE06's gap. In our tests on 80 compounds of Cu or Ag, HSE06 missed the measured gap by 0.35 eV on average, and was usually too narrow.", "The remaining notes are on the crystal's structure and ground state.", "Ho is calculated as trivalent, with its 4f electrons held in the core, so their moment and levels are left out. Its PAW file is pslibrary's, regenerated with an added f projector that was set by agreement with VASP.", "r²SCAN+rVV10 puts Cu's and Ag's filled d levels too high, so such a compound's gap is typically 0.6 to 1.1 eV too narrow, and can close.", "With spin–orbit coupling a gap in r²SCAN+rVV10 is usually too narrow, so it needn't be nearer the real one than the gap without.", "The ground state's values with spin–orbit coupling are our DFT code's without it, plus the changes that VASP finds in r²SCAN, since our DFT code can't add it with our PAW files that hold 4f electrons in the core."], "caution": "Some of these results are doubtful; see the notes after them.", "structure": {"cell": {"a": 4.509, "b": 16.222, "c": 18.434}, "sites": [["Cs", "4c", 0, 0.0563, 0.25], ["Ag", "4c", 0, 0.3405, 0.25], ["Ag", "8f", 0, 0.4186, 0.5345], ["Ho", "8f", 0, 0.193, 0.5945], ["Te", "4c", 0, 0.7429, 0.25], ["Te", "8f", 0, 0.177, 0.0711], ["Te", "8f", 0, 0.4345, 0.119]], "relaxed_in": "r²SCAN+rVV10", "starting_structure": "a measured one from the Crystallography Open Database"}, "values": {"refractive_index_at_long_wavelengths": 2.88, "electronic_permittivity": 8.28, "refractive_index_at_589_nm": 3.49, "refractive_index_at_589_nm_by_polarisation": {"along a": 3.46, "along b": 3.39, "along c": 3.61}, "birefringence_at_long_wavelengths": 0.15, "birefringence_at_589_nm": 0.217, "abbe_number": null, "onset_of_direct_absorption_at_1_per_μm_eV": 2.11, "onset_above_band_gap_eV": 0.46, "onset_of_direct_absorption_at_10_per_μm_eV": 2.55, "direct_absorption_at_589_nm_per_μm": 0.97, "efficiency_of_an_ideal_solar_cell_0.5_μm_thick_by_direct_absorption_percent": 16.5}, "ground_state": {"method": "r²SCAN+rVV10", "program": "our DFT code", "energy_above_hull_meV_per_atom": 0, "magnetic_order_without_4f_moments": "none"}, "notes_on_the_results": {"notes": ["Every transition is moved up by 0.38 eV, which makes the least direct gap 1.77 eV, as in HSE06. The band gap in HSE06 is 1.65 eV, and without phonons nothing is absorbed between the two.", "The transition across r²SCAN+rVV10's least direct gap, at Γ, is forbidden or nearly so: its Kane energy 2|p|²/m is under 0.01 eV. The first transition at that point whose mean Kane energy is 1 eV or more lies 0.41 eV higher.", "Direct absorption that is under 1 per μm, but can still matter in a thick piece, begins at the least direct gap of 1.77 eV.", "The polarisations' onsets lie close together: their spread, from where one reaches 1 per μm to where all do, is 0.06 eV.", "Up to 9 eV, the mean ε₂, smoothed by 0.1 eV, has a peak of 12 at 3.4 eV.", "Light of 589 nm lies above the direct gap, so the index there is the real part of a complex one, which we haven't tested and which can change fast with the wavelength. The mean index rises by 0.4970 from 656 to 486 nm, for an Abbe number of 5.0, which doesn't count, since the crystal absorbs at or near those wavelengths.", "Sunlight (AM1.5G) offers 24.1 mA/cm² above the band gap of 1.65 eV, of which a film 500 nm thick on a mirror, with no reflection at its front, absorbs 13.4 by direct transitions. With only the radiative loss of a perfect absorber with that gap, a film's efficiency would be 16.5%.", "Spin–orbit coupling, which is left out, narrows the least direct gap by an estimated 0.19 eV, and may move the onsets by as much. The absorption at 589 nm could then be much stronger.", "The remaining notes are on the crystal's structure and ground state.", "The ground state's band edges weren't searched for again with spin–orbit coupling, so its gap with that may be too wide."]}, "run_times": {"this_property": ["Our DFT code, HSE06 single point with band energies (22 atoms, 24 k-points, bands at 4 k-points): 7.3 min on 32 vCPUs (AMD EPYC).", "Our DFT code, r²SCAN+rVV10 single point with independent-particle optics (22 atoms, 24 k-points, 306 bands, k·p interpolation between the k-points): 5.3 min on 4 vCPUs (AMD EPYC).", "Our DFT code, r²SCAN+rVV10 single point with independent-particle optics (22 atoms, 24 k-points, 1 k-point for the optics, 55 empty bands): 98 s on 4 vCPUs (AMD EPYC).", "Together these used 4.4 vCPU-hours."]}}